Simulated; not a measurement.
{"formula": "Ag2CdSnSe4", "space_group": "I-42m", "property": "quasiparticle band gap", "method": {"name": "G₀W₀ from HSE06 with the DFT code's correction for the incomplete basis, without phonons or spin–orbit coupling, but for the values that name the coupling", "program": "The DFT code, with the basis correction from", "known_error": "In our tests on 27 compounds of Ag, G₀W₀ from HSE06 with the basis correction and the self-energy's diagonal alone missed 14 measured band gaps by 0.3 eV on average (by 11% in the median) and by 0.8 at worst, and was too wide in 13 and too narrow in 1. It lay from 0.01 eV above to 1.25 eV above the 13 measured optical gaps, which excitons can lower, and differed from them by 20% in the median. Spin–orbit coupling was included in 1 of those tests."}, "notes": ["For the gap with spin–orbit coupling, each band edge is moved as the coupling moves it in r²SCAN.", "The remaining notes are on the crystal's structure and ground state.", "The ground state's two gaps alone don't show whether spin–orbit coupling has inverted the bands."], "caution": "The crystal's structure or ground state is in some doubt; see the notes after the results.", "structure": {"cell": {"a": 5.971, "c": 12.358}, "sites": [["Ag", "4d", 0, 0.5, 0.25], ["Cd", "2a", 0, 0, 0], ["Sn", "2b", 0, 0, 0.5], ["Se", "8i", 0.2422, 0.2422, 0.376]], "relaxed_in": "r²SCAN+rVV10", "starting_structure": "a calculated one from the Open Quantum Materials Database"}, "values": {"band_gap_eV": 1.11, "gap_type": "direct", "valence_top_at": "Γ", "conduction_bottom_at": "Γ", "least_direct_gap_eV": 1.11, "numerical_error_eV": 0.26, "quasiparticle_weight_at_valence_top": 0.75, "quasiparticle_weight_at_conduction_bottom": 0.78, "gap_between_the_same_states_in_HSE06_eV": 0.71, "gap_between_the_same_states_with_bare_exchange_eV": 6.0, "band_gap_with_spin_orbit_eV": 1.05, "least_direct_gap_with_spin_orbit_eV": 1.05}, "ground_state": {"method": "r²SCAN+rVV10", "program": "dft", "energy_above_hull_meV_per_atom": 14, "band_gap_eV": 0.14, "band_gap_with_spin_orbit_eV": 0.08, "magnetic_order": "none"}, "notes_on_the_results": {"notes": ["On 64 k-points, with the screening and the empty bands cut off at 100 eV, G₀W₀'s gap is an unconverged 0.81 eV between the final edge states. Extrapolating the mesh, from 32 and 64 points, changes that by +0.06 eV. The DFT code's own correction for the incomplete basis, taken from two further runs on that finer mesh, one without it and one with it and with the program's own choice of bands and screening cutoff, changes it by +0.23 eV. The numerical error is about ±0.26 eV, mostly from the basis. The basis's share of that error isn't measured for this crystal, but is taken as 40% of the correction, and at least 0.25 eV.", "The compact d levels of Ag converge very slowly with the basis in GW, so where they form a band edge, the gap rests on the DFT code's correction for that basis, and may be off by a few tenths of an eV.", "With the coupling, r²SCAN's least direct gap is 0.12 eV. Its bands are taken not to be inverted, since the states on the gap's two sides don't exchange their weights on the elements.", "As is usual, this G₀W₀ takes only the self-energy's diagonal, and linearises the quasiparticle equation. The weights Z are from the runs without the basis correction.", "The DFT code gives the quasiparticle levels and their correction for the basis, and our own scripts extrapolate them in k-points and interpolate them onto a denser mesh of k-points.", "The remaining notes are on the crystal's structure and ground state.", "Learned potentials relaxed some other structures of this formula and put them higher, and DFT didn't calculate them, so one may still be lower."]}, "run_times": {"this_property": ["G₀W₀@HSE06 quasiparticle energies with their ground state, 2 runs (8 atoms, 568 bands, 100 eV screening cutoff): 48 s (32 k-points) and 87 s (4×4×4 k-mesh) on 16 vCPUs (AMD EPYC).", "r²SCAN+rVV10 single point with band energies (8 atoms, 147 k-points, bands at 10 k-points): 17 s on 4 vCPUs (AMD EPYC).", "G₀W₀@HSE06 quasiparticle energies without the basis correction, with their ground state (8 atoms, 4×4×4 k-mesh, 568 bands, 100 eV screening cutoff): 3.8 min on 4 vCPUs (Intel Xeon).", "G₀W₀@HSE06 quasiparticle energies with the basis correction, with their ground state (8 atoms, 4×4×4 k-mesh, 361 bands, 100 eV screening cutoff): 3.7 min on 4 vCPUs (Intel Xeon).", "r²SCAN single point, 2 runs (8 atoms): 10 s (75 k-points) and 15 s (200 k-points) on 4 vCPUs (AMD EPYC).", "r²SCAN single point with band energies, 4 runs (8 atoms): from 11 s (75 k-points, bands at 8 k-points) to 24 s (147 k-points, bands at 70 k-points) on 4 vCPUs (AMD EPYC), summing to 65 s.", "r²SCAN+SOC single point with band energies (8 atoms, 75 k-points, with a search for the band edges over many further k-points): 20 s on 16 vCPUs (AMD EPYC).", "r²SCAN+SOC single point with band energies (8 atoms, 75 k-points, bands at 8 k-points): 40 s on 4 vCPUs (AMD EPYC).", "Together these used 81 vCPU-minutes."]}}